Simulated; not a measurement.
{"formula": "Gd2OSe2", "space_group": "Pnma", "property": "Mössbauer parameters", "of": {"nucleus": "155Gd"}, "method": {"name": "r²SCAN", "program": "dft", "known_error": "In our tests its isomer shifts missed 17 measured ones by 0.02 mm/s on average, of a range of 0.7."}, "notes": ["The parameters are for atoms at rest. Velocities are for the γ ray of 86.5 keV. The coupling is eQVzz, for the ground level's tabulated quadrupole moment Q of +1270 mb (Stone, IAEA, INDC(NDS)-0833, 2021). A site's number counts its element's sites in the structure's order.", "The isomer shift is against a source in SmPd₃, from the density at the nucleus by a straight line that is fitted to the measured shifts of 17 sites. Thirteen of those sites are in closely related silicides, and none is in an oxide. In our tests on three metals, Vzz was 0.4 to 1.6 times the measured one.", "Spin–orbit coupling is left out, which can move the gradients at and beside Gd. In our tests it moved some heavy elements' by next to nothing, and Bi's in Bi₂Se₃ by over half.", "The gradients are those of the magnetic state, whose order, uneven filling of the orbitals or slight distortion can give a site a gradient or an asymmetry that the structure's symmetry forbids.", "The remaining notes are on the crystal's structure and ground state.", "The gap in r²SCAN is typically 20 to 30% too narrow, by our tests.", "r²SCAN can choose the wrong magnetic order, or give one to a crystal that really has none."], "structure": {"cell": {"a": 16.209, "b": 3.962, "c": 7.074}, "sites": [["Gd", "4c", 0.0387, 0.25, 0.198], ["Gd", "4c", 0.1609, 0.25, 0.7593], ["O", "4c", 0.0304, 0.25, 0.8726], ["Se", "4c", 0.3196, 0.25, 0.5513], ["Se", "4c", 0.4012, 0.25, 0.0116]], "relaxed_in": "r²SCAN", "starting_structure": "a measured one from the Crystallography Open Database"}, "values": {"sites": {"Gd1": {"isomer_shift_mm_per_s": 0.58, "quadrupole_coupling_mm_per_s": 7.02, "Vzz_1e21_V_per_m2": 16.0, "asymmetry": 0.35, "Vzz_axis": "along a"}, "Gd2": {"isomer_shift_mm_per_s": 0.48, "quadrupole_coupling_mm_per_s": -4.3, "Vzz_1e21_V_per_m2": -9.77, "asymmetry": 0.16, "Vzz_axis": "at 19° to its shortest bond (to O)"}}, "mean_isomer_shift_mm_per_s": 0.53}, "ground_state": {"method": "r²SCAN", "program": "dft", "energy_above_hull_meV_per_atom": 0, "magnetic_order": "antiferromagnetic"}, "notes_on_the_results": {"notes": ["No hyperfine field is given, since in our tests at Eu and Gd its contact part was 3 to 8 times the whole measured field.", "The remaining notes are on the crystal's structure and ground state.", "An estimate puts this formula's other structure higher. It rests on a stored DFT result in the DFT code's r²SCAN+rVV10, shifted by a fit to the scale of the DFT code's r²SCAN. Only the shift depends on a structure that a learned potential relaxed."]}, "run_times": {"this_property": ["r²SCAN single point with electric field gradients (20 atoms, 100 k-points, spin-polarised): 97 s on 16 vCPUs (AMD EPYC)."]}}